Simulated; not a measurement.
{"formula": "V7Sn", "space_group": "I4/mmm", "property": "Bader charges", "method": {"name": "r²SCAN, with Bader's analysis of the density", "program": "our DFT code", "known_error": "In our tests on over 100 crystals, our DFT code's and VASP's mean charges of an element differed by 0.01 e in the median, and by about 0.3 e at most, in perchlorates, where our DFT code's match a calculation with all the electrons."}, "notes": ["Sites are numbered by element in the order of the structure's list, and are given only where an element's atoms differ by 0.05 e or more.", "A Bader charge is not an oxidation state: in a salt it's usually smaller, and in an alloy it also counts how the atoms share the space.", "Our own script averages the atoms' charges, and gives any maximum of the density on a bond between two like atoms of a non-metal or metalloid to those atoms.", "Electrons between the atoms, as in an electride, count as an atom's unless the density has a maximum there.", "The values leave out spin–orbit coupling.", "The remaining notes are on the crystal's structure and ground state.", "r²SCAN can give a metal moments that are too large, or that the real one lacks, and can choose the wrong order."], "caution": "The crystal's structure or ground state is in some doubt; see the notes after the results.", "values": {"mean_charges_e": {"V": 0.16, "Sn": -1.13}, "charges_of_unlike_sites_e": {"V1": 0.29, "V2": 0.11, "V3": 0.15}, "mean_basin_volumes_Å3": {"V": 13.3, "Sn": 22.6}}, "structure": {"cell": {"a": 4.309, "c": 12.468}, "sites": [["V", "2a", 0, 0, 0], ["V", "4e", 0, 0, 0.248], ["V", "8g", 0, 0.5, 0.1378], ["Sn", "2b", 0, 0, 0.5]], "relaxed_in": "r²SCAN", "starting_structure": "a calculated one from the Alexandria database"}, "ground_state": {"method": "r²SCAN", "program": "our DFT code", "energy_above_hull_meV_per_atom": 10, "magnetic_order": "ferrimagnetic", "kind_of_order_is_decided_in_this_method": false}, "notes_on_the_results": {"notes": ["The remaining notes are on the crystal's structure and ground state.", "The magnetic order is undecided, since most of the net moment is that of V spins, alone or in chains or layers, on which the other spins' couplings largely cancel, and no order was obtained that differs only in that these alternate.", "In its magnetic order, a distortion strains the crystal by up to 0.4%, which is averaged out in the structure that is given."]}, "run_times": {"this_property": ["Our DFT code, r²SCAN single point with Bader charges (8 atoms, 768 k-points, spin-polarised): 43 s on 16 vCPUs (AMD EPYC)."]}}